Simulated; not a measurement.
{"material": "amorphous Ba₀.₇B₀.₃O₁.₁₅ on Si", "family": "amorphous insulators on silicon, germanium and other cubic channels", "design": {"channel": "Si", "host": "Ba", "guest": "B", "share": 0.3, "nitrogen": 0}, "what": "one periodic stack of amorphous Ba₀.₇B₀.₃O₁.₁₅ and Si(001), with two interfaces", "formula": "Ba37B16O77Si88", "method": "A stack is periodic, with two abrupt interfaces on Si(001), and has no native oxide, interlayer, hydrogen or fixed charge. The insulator has just enough extra anions to take the electrons of the faces' cut bonds. The insulator was melted and quenched between the faces by the learned potential PET-MAD, with every mass set to 25 u, under restraints that keep the channel whole, its back bonds free of anions, the anions apart and the film unpolarised. Then r²SCAN relaxed it for up to about eight steps at one k-point, with the channel's inner planes held, and lined up the two sides by the potentials at their atoms. The insulator's edges are medians over 6 cells of the glass alone, which PET-MAD quenched and r²SCAN relaxed. They are from PBE0 with 1/ε∞ of exact exchange, in one snapshot of PET-MAD's zero-point and 300 K vibrations. The channel's edges are HSE06's at r²SCAN's lattice, with the valence edge raised as spin–orbit coupling raises r²SCAN's. The code is our DFT code, but for the channel's lattice and spin–orbit shift and the glass's ε∞, which are VASP's.", "check_against_measurements": {"summary": "This method failed its check, against internal photoemission from one group on 12 channels and photoemission from seven groups on silicon. Between channels, a change in the insulator's conduction edge over the channel's valence edge was 0.68 eV off (root mean square), where 0.5 was allowed and predicting no change gives 0.70. A change of insulator was 0.69 eV off for electrons, against 0.64, and 0.87 for holes, against 0.92. Without silica, both were about twice as far off as predicting no change. Against internal photoemission, the conduction edges of insulators other than silica lay 0.5 eV too low on silicon, on average, and 0.5 eV too high on germanium. Barriers for holes were 0.7 eV too high on average, and Al₂O₃'s and HfO₂'s on silicon 0.9 to 2.3 eV too high. Nine of the alloy channels weren't compared, SiGe among them. The channel's gap, which the barrier for electrons subtracts, is unchecked, as are the density, the permittivity and the bonds.", "properties": {}}, "caveats": ["The potential feels no long-range field, and it sets where the ions near the interface end up, and so the interface's dipole. Melting eight pairs again in r²SCAN moved their mean barriers by up to 0.7 eV, and the standard errors leave that out.", "A stack has a gap if r²SCAN gives it over 0.3 eV at its one k-point. The others are averaged in, and the mean is unsound if they are the majority.", "By our own rule, a cell is partly crystallised if its cations' strongest Bragg peak is over half a perfect crystal's. Glassy ones have 0.15 to 0.4 of it, and some lie between.", "The hybrid's gaps of these glasses can miss those of real films by about 2 eV either way. Silica's is 9.9 eV against a measured 8.9 (Afanas'ev and Stesmans, 2000)."], "this_stack": {"electron_barrier_ev": 1.317, "hole_barrier_ev": 2.636, "r2scan_gap_at_one_k_point_ev": 1.199}, "mean_of_all_stacks": {"electron_barrier_ev": 1.39, "hole_barrier_ev": 2.564, "percent_with_a_gap": 90.0}, "partly_crystallised": false, "strongest_bragg_peak_of_the_cations": 0.177, "mean_atom_of_the_channel_faces": {"bonds_to_insulator_anions": 2.0, "bonds_to_insulator_cations": 0.0, "bonds_along_the_face": 0.0, "share_with_under_four_bonds": 0.0}, "largest_force_left_ev_angstrom": 0.265, "quench_ps": 13.8, "structure_from_learned_potential": {"lattice_angstrom": [[10.88, 0.0, 0.0], [0.0, 10.88, 0.0], [0.0, 0.0, 36.791]], "sites_fractional": [["Si", 0.0171, 0.0108, 0.3686], ["Si", 0.2307, 0.2225, 0.3695], ["Si", 0.9797, 0.4789, 0.3699], ["Si", 0.2661, 0.7626, 0.3702], ["Si", 0.478, 0.973, 0.3704], ["Si", 0.7667, 0.2683, 0.3694], ["Si", 0.522, 0.5127, 0.3704], ["Si", 0.7307, 0.7214, 0.3725], ["Si", 0.1265, 0.3728, 0.3343], ["Si", 0.377, 0.1203, 0.3329], ["Si", 0.1248, 0.8688, 0.3322], ["Si", 0.3776, 0.6217, 0.3342], ["Si", 0.6248, 0.3727, 0.3321], ["Si", 0.8719, 0.1209, 0.3338], ["Si", 0.6249, 0.867, 0.335], ["Si", 0.8744, 0.6233, 0.3334], ["Si", 0.9989, 0.2485, 0.2964], ["Si", 0.2491, 0.9979, 0.2955], ["Si", 0.9978, 0.7475, 0.2959], ["Si", 0.2502, 0.4991, 0.2969], ["Si", 0.4988, 0.2482, 0.296], ["Si", 0.7466, 0.9963, 0.297], ["Si", 0.4991, 0.7483, 0.2961], ["Si", 0.7497, 0.4996, 0.2955], ["Si", 0.125, 0.125, 0.2587], ["Si", 0.375, 0.375, 0.2587], ["Si", 0.125, 0.625, 0.2587], ["Si", 0.375, 0.875, 0.2587], ["Si", 0.625, 0.125, 0.2587], ["Si", 0.875, 0.375, 0.2587], ["Si", 0.625, 0.625, 0.2587], ["Si", 0.875, 0.875, 0.2587], ["Si", 0.0, 0.0, 0.2218], ["Si", 0.25, 0.25, 0.2218], ["Si", 0.0, 0.5, 0.2218], ["Si", 0.25, 0.75, 0.2218], ["Si", 0.5, 0.0, 0.2218], ["Si", 0.75, 0.25, 0.2218], ["Si", 0.5, 0.5, 0.2218], ["Si", 0.75, 0.75, 0.2218], ["Si", 0.125, 0.375, 0.1848], ["Si", 0.375, 0.125, 0.1848], ["Si", 0.125, 0.875, 0.1848], ["Si", 0.375, 0.625, 0.1848], ["Si", 0.625, 0.375, 0.1848], ["Si", 0.875, 0.125, 0.1848], ["Si", 0.625, 0.875, 0.1848], ["Si", 0.875, 0.625, 0.1848], ["Si", 0.0, 0.25, 0.1479], ["Si", 0.25, 0.0, 0.1479], ["Si", 0.0, 0.75, 0.1479], ["Si", 0.25, 0.5, 0.1479], ["Si", 0.5, 0.25, 0.1479], ["Si", 0.75, 0.0, 0.1479], ["Si", 0.5, 0.75, 0.1479], ["Si", 0.75, 0.5, 0.1479], ["Si", 0.125, 0.125, 0.1109], ["Si", 0.375, 0.375, 0.1109], ["Si", 0.125, 0.625, 0.1109], ["Si", 0.375, 0.875, 0.1109], ["Si", 0.625, 0.125, 0.1109], ["Si", 0.875, 0.375, 0.1109], ["Si", 0.625, 0.625, 0.1109], ["Si", 0.875, 0.875, 0.1109], ["Si", 0.9944, 0.0033, 0.0738], ["Si", 0.2494, 0.2508, 0.0739], ["Si", 0.9971, 0.5034, 0.073], ["Si", 0.2474, 0.7508, 0.0732], ["Si", 0.4995, 0.0011, 0.0733], ["Si", 0.7476, 0.2514, 0.0725], ["Si", 0.4975, 0.5017, 0.0738], ["Si", 0.7498, 0.7506, 0.0744], ["Si", 0.1238, 0.378, 0.0371], ["Si", 0.3734, 0.1246, 0.0361], ["Si", 0.1159, 0.8741, 0.0375], ["Si", 0.3709, 0.6245, 0.0359], ["Si", 0.622, 0.3786, 0.0358], ["Si", 0.8681, 0.1247, 0.0343], ["Si", 0.6251, 0.874, 0.0372], ["Si", 0.8717, 0.6292, 0.0357], ["Si", 0.0188, 0.2355, 0.0007], ["Si", 0.2225, 0.0162, 0.0022], ["Si", 0.9762, 0.7725, 0.9977], ["Si", 0.2644, 0.4808, 0.9988], ["Si", 0.4766, 0.2718, 0.9995], ["Si", 0.7608, 0.9749, 0.9968], ["Si", 0.515, 0.7338, 0.0009], ["Si", 0.7265, 0.5251, 0.9991], ["Ba", 0.3615, 0.3619, 0.9136], ["Ba", 0.414, 0.4966, 0.8237], ["O", 0.2145, 0.9898, 0.6473], ["O", 0.9088, 0.5913, 0.4926], ["O", 0.4918, 0.5782, 0.6026], ["O", 0.779, 0.7654, 0.4116], ["B", 0.8941, 0.261, 0.6485], ["O", 0.122, 0.8777, 0.4871], ["O", 0.288, 0.1382, 0.6047], ["O", 0.6232, 0.6329, 0.9883], ["B", 0.2872, 0.0931, 0.6402], ["O", 0.8571, 0.3487, 0.6742], ["O", 0.2182, 0.7216, 0.4099], ["O", 0.6317, 0.6103, 0.3826], ["O", 0.1927, 0.4487, 0.867], ["O", 0.3583, 0.7071, 0.8653], ["O", 0.3651, 0.8749, 0.3799], ["Ba", 0.2499, 0.7423, 0.9289], ["Ba", 0.7523, 0.2471, 0.9389], ["B", 0.3988, 0.4806, 0.5092], ["O", 0.3696, 0.3746, 0.9897], ["O", 0.5109, 0.8668, 0.8749], ["O", 0.4711, 0.4576, 0.4078], ["Ba", 0.4811, 0.7632, 0.4815], ["Ba", 0.188, 0.8076, 0.8251], ["O", 0.7585, 0.5729, 0.8818], ["O", 0.4755, 0.051, 0.7483], ["B", 0.6393, 0.5385, 0.7729], ["O", 0.342, 0.5759, 0.4923], ["Ba", 0.7471, 0.4681, 0.6055], ["O", 0.3102, 0.7725, 0.7203], ["B", 0.2414, 0.0432, 0.8673], ["O", 0.5122, 0.2615, 0.8588], ["O", 0.7006, 0.0148, 0.9585], ["Ba", 0.0432, 0.0812, 0.5943], ["Ba", 0.5995, 0.2811, 0.5382], ["O", 0.1406, 0.6735, 0.6237], ["O", 0.6363, 0.1166, 0.4878], ["O", 0.7043, 0.7971, 0.6939], ["O", 0.4201, 0.3694, 0.4933], ["Ba", 0.2303, 0.9952, 0.435], ["Ba", 0.6363, 0.1029, 0.6489], ["Ba", 0.8567, 0.8291, 0.7484], ["O", 0.7394, 0.6201, 0.7696], ["O", 0.4462, 0.8052, 0.8145], ["O", 0.011, 0.9797, 0.7316], ["Ba", 0.7257, 0.8122, 0.5727], ["O", 0.5186, 0.0174, 0.4103], ["B", 0.4418, 0.7911, 0.8522], ["B", 0.6344, 0.2739, 0.8581], ["B", 0.5984, 0.0725, 0.7408], ["O", 0.2676, 0.0453, 0.8306], ["O", 0.2954, 0.3576, 0.7751], ["B", 0.8401, 0.5468, 0.5217], ["O", 0.9859, 0.963, 0.409], ["O", 0.7495, 0.6857, 0.6399], ["Ba", 0.3985, 0.9476, 0.572], ["O", 0.6353, 0.4603, 0.8018], ["B", 0.6625, 0.4918, 0.8845], ["O", 0.2558, 0.9628, 0.9627], ["Ba", 0.998, 0.7422, 0.4429], ["Ba", 0.2455, 0.9967, 0.7185], ["Ba", 0.3533, 0.6971, 0.6524], ["B", 0.1363, 0.5493, 0.8503], ["Ba", 0.9946, 0.5091, 0.9291], ["O", 0.5495, 0.5401, 0.7463], ["O", 0.4688, 0.7898, 0.9627], ["B", 0.6373, 0.0159, 0.5113], ["O", 0.8473, 0.6039, 0.5551], ["Ba", 0.4304, 0.3213, 0.724], ["O", 0.634, 0.1647, 0.7172], ["B", 0.4731, 0.6025, 0.5669], ["Ba", 0.7892, 0.4668, 0.4453], ["Ba", 0.5214, 0.7911, 0.747], ["Ba", 0.7704, 0.5521, 0.701], ["Ba", 0.751, 0.9998, 0.4345], ["O", 0.1442, 0.5635, 0.8127], ["O", 0.9787, 0.2776, 0.9604], ["O", 0.1933, 0.9364, 0.8827], ["O", 0.2955, 0.4773, 0.6785], ["Ba", 0.2502, 0.4841, 0.4342], ["O", 0.5471, 0.5179, 0.8946], ["O", 0.7792, 0.476, 0.9613], ["O", 0.609, 0.8589, 0.6369], ["O", 0.7002, 0.3694, 0.8752], ["Ba", 0.657, 0.7351, 0.9192], ["O", 0.0137, 0.5228, 0.4106], ["B", 0.6852, 0.7817, 0.6566], ["O", 0.7192, 0.2338, 0.4096], ["O", 0.4438, 0.494, 0.5456], ["Ba", 0.9997, 0.8257, 0.658], ["O", 0.9046, 0.2564, 0.8166], ["O", 0.1209, 0.1256, 0.9923], ["O", 0.6703, 0.9017, 0.4979], ["O", 0.4849, 0.7151, 0.5508], ["O", 0.9028, 0.1763, 0.8783], ["O", 0.7141, 0.1853, 0.844], ["O", 0.2521, 0.1471, 0.8888], ["O", 0.9374, 0.8791, 0.5933], ["Ba", 0.8701, 0.1649, 0.7314], ["Ba", 0.048, 0.0604, 0.9239], ["Ba", 0.076, 0.4813, 0.6541], ["O", 0.2749, 0.2494, 0.4106], ["Ba", 0.0638, 0.7229, 0.5593], ["O", 0.1829, 0.9314, 0.5476], ["O", 0.6053, 0.031, 0.5475], ["O", 0.9445, 0.3041, 0.6163], ["O", 0.8711, 0.3754, 0.3777], ["O", 0.3574, 0.15, 0.6667], ["Ba", 0.8573, 0.4995, 0.8228], ["B", 0.2098, 0.9154, 0.5115], ["B", 0.8488, 0.2054, 0.8463], ["O", 0.1253, 0.1153, 0.3755], ["Ba", 0.3855, 0.3572, 0.6189], ["O", 0.0699, 0.6334, 0.8701], ["O", 0.2206, 0.5195, 0.9586], ["O", 0.762, 0.4468, 0.5165], ["O", 0.8726, 0.8779, 0.9854], ["O", 0.5184, 0.2284, 0.9593], ["Ba", 0.4979, 0.2388, 0.4383], ["O", 0.9874, 0.629, 0.7063], ["O", 0.0297, 0.7218, 0.9601], ["Ba", 0.1972, 0.5754, 0.7401], ["O", 0.881, 0.1373, 0.6558], ["Ba", 0.5143, 0.0459, 0.8201], ["Ba", 0.4598, 0.0133, 0.9329], ["Ba", 0.1578, 0.2631, 0.8214], ["O", 0.6874, 0.0021, 0.7583], ["O", 0.3299, 0.9362, 0.499], ["O", 0.5982, 0.2892, 0.6089]]}, "structure_after_r2scan": {"lattice_angstrom": [[10.88, 0.0, 0.0], [0.0, 10.88, 0.0], [0.0, 0.0, 36.791]], "sites_fractional": [["Si", 0.0168, 0.016, 0.3682], ["Si", 0.2311, 0.2267, 0.369], ["Si", 0.9806, 0.4811, 0.3695], ["Si", 0.2685, 0.7661, 0.3697], ["Si", 0.4796, 0.9773, 0.37], ["Si", 0.7677, 0.2713, 0.3694], ["Si", 0.5238, 0.5154, 0.37], ["Si", 0.7322, 0.7252, 0.3717], ["Si", 0.1272, 0.3759, 0.334], ["Si", 0.3771, 0.1231, 0.3328], ["Si", 0.1247, 0.8717, 0.3326], ["Si", 0.378, 0.6232, 0.3341], ["Si", 0.6255, 0.3745, 0.3322], ["Si", 0.8715, 0.1237, 0.3336], ["Si", 0.6259, 0.8708, 0.3348], ["Si", 0.8753, 0.6251, 0.3332], ["Si", 0.9999, 0.2498, 0.2963], ["Si", 0.2499, 0.9989, 0.2955], ["Si", 0.9991, 0.749, 0.2958], ["Si", 0.2512, 0.5006, 0.2965], ["Si", 0.4999, 0.2496, 0.2958], ["Si", 0.7479, 0.9979, 0.2966], ["Si", 0.5002, 0.7496, 0.2961], ["Si", 0.7506, 0.5005, 0.2953], ["Si", 0.125, 0.125, 0.2587], ["Si", 0.375, 0.375, 0.2587], ["Si", 0.125, 0.625, 0.2587], ["Si", 0.375, 0.875, 0.2587], ["Si", 0.625, 0.125, 0.2587], ["Si", 0.875, 0.375, 0.2587], ["Si", 0.625, 0.625, 0.2587], ["Si", 0.875, 0.875, 0.2587], ["Si", 0.0, 0.0, 0.2218], ["Si", 0.25, 0.25, 0.2218], ["Si", 0.0, 0.5, 0.2218], ["Si", 0.25, 0.75, 0.2218], ["Si", 0.5, 0.0, 0.2218], ["Si", 0.75, 0.25, 0.2218], ["Si", 0.5, 0.5, 0.2218], ["Si", 0.75, 0.75, 0.2218], ["Si", 0.125, 0.375, 0.1848], ["Si", 0.375, 0.125, 0.1848], ["Si", 0.125, 0.875, 0.1848], ["Si", 0.375, 0.625, 0.1848], ["Si", 0.625, 0.375, 0.1848], ["Si", 0.875, 0.125, 0.1848], ["Si", 0.625, 0.875, 0.1848], ["Si", 0.875, 0.625, 0.1848], ["Si", 0.0, 0.25, 0.1479], ["Si", 0.25, 0.0, 0.1479], ["Si", 0.0, 0.75, 0.1479], ["Si", 0.25, 0.5, 0.1479], ["Si", 0.5, 0.25, 0.1479], ["Si", 0.75, 0.0, 0.1479], ["Si", 0.5, 0.75, 0.1479], ["Si", 0.75, 0.5, 0.1479], ["Si", 0.125, 0.125, 0.1109], ["Si", 0.375, 0.375, 0.1109], ["Si", 0.125, 0.625, 0.1109], ["Si", 0.375, 0.875, 0.1109], ["Si", 0.625, 0.125, 0.1109], ["Si", 0.875, 0.375, 0.1109], ["Si", 0.625, 0.625, 0.1109], ["Si", 0.875, 0.875, 0.1109], ["Si", 0.9961, 0.0023, 0.0738], ["Si", 0.2491, 0.2512, 0.0737], ["Si", 0.9987, 0.5022, 0.0732], ["Si", 0.248, 0.7506, 0.0733], ["Si", 0.5002, 0.0003, 0.0735], ["Si", 0.749, 0.2502, 0.0729], ["Si", 0.4975, 0.5018, 0.074], ["Si", 0.7503, 0.7506, 0.0744], ["Si", 0.1245, 0.3789, 0.0362], ["Si", 0.3741, 0.1236, 0.0366], ["Si", 0.1185, 0.8744, 0.0374], ["Si", 0.3717, 0.6253, 0.0358], ["Si", 0.6237, 0.3779, 0.0369], ["Si", 0.8704, 0.1243, 0.0347], ["Si", 0.6256, 0.8744, 0.0372], ["Si", 0.8743, 0.6287, 0.0364], ["Si", 0.0199, 0.2341, 0.0005], ["Si", 0.225, 0.0169, 0.0021], ["Si", 0.9784, 0.7716, 0.9984], ["Si", 0.2689, 0.4806, 0.9983], ["Si", 0.4786, 0.271, 0.0012], ["Si", 0.7646, 0.9746, 0.9976], ["Si", 0.5179, 0.7325, 0.0009], ["Si", 0.7292, 0.5238, 0.0005], ["Ba", 0.4038, 0.3782, 0.9122], ["Ba", 0.459, 0.5324, 0.8206], ["O", 0.249, 0.9993, 0.6453], ["O", 0.902, 0.6092, 0.4897], ["O", 0.5144, 0.5942, 0.6004], ["O", 0.7802, 0.7673, 0.4113], ["B", 0.9181, 0.2842, 0.6473], ["O", 0.1243, 0.8866, 0.4864], ["O", 0.2928, 0.1634, 0.6044], ["O", 0.625, 0.6296, 0.9889], ["B", 0.3064, 0.1123, 0.639], ["O", 0.893, 0.37, 0.6748], ["O", 0.2233, 0.7263, 0.4099], ["O", 0.633, 0.6143, 0.382], ["O", 0.2516, 0.4662, 0.862], ["O", 0.4059, 0.7293, 0.8681], ["O", 0.3679, 0.8778, 0.3794], ["Ba", 0.2558, 0.7453, 0.9289], ["Ba", 0.7496, 0.2505, 0.9408], ["B", 0.3996, 0.493, 0.5089], ["O", 0.3735, 0.3738, 0.9899], ["O", 0.563, 0.8859, 0.8733], ["O", 0.4772, 0.4618, 0.4084], ["Ba", 0.4732, 0.7793, 0.4815], ["Ba", 0.2415, 0.8297, 0.8242], ["O", 0.8075, 0.5865, 0.8839], ["O", 0.5079, 0.0704, 0.748], ["B", 0.6879, 0.5642, 0.7751], ["O", 0.3421, 0.5864, 0.4914], ["Ba", 0.7589, 0.4871, 0.6036], ["O", 0.3458, 0.7923, 0.7203], ["B", 0.2882, 0.0645, 0.8658], ["O", 0.5847, 0.2536, 0.8666], ["O", 0.7068, 0.0177, 0.9592], ["Ba", 0.0509, 0.1039, 0.5922], ["Ba", 0.6041, 0.2965, 0.5373], ["O", 0.1599, 0.6965, 0.6202], ["O", 0.6407, 0.1269, 0.4885], ["O", 0.7499, 0.8208, 0.6935], ["O", 0.4207, 0.38, 0.4941], ["Ba", 0.2326, 0.0015, 0.4328], ["Ba", 0.6588, 0.1169, 0.6476], ["Ba", 0.8967, 0.8544, 0.7485], ["O", 0.7876, 0.6448, 0.7701], ["O", 0.4907, 0.8147, 0.8146], ["O", 0.046, 0.0076, 0.7303], ["Ba", 0.7239, 0.827, 0.5732], ["O", 0.5182, 0.0209, 0.4105], ["B", 0.4897, 0.8086, 0.8528], ["B", 0.7017, 0.2808, 0.8583], ["B", 0.6301, 0.0934, 0.74], ["O", 0.3175, 0.0661, 0.8292], ["O", 0.3365, 0.389, 0.7725], ["B", 0.8353, 0.5672, 0.5192], ["O", 0.9848, 0.9694, 0.4089], ["O", 0.7639, 0.6973, 0.6404], ["Ba", 0.3936, 0.9694, 0.5709], ["O", 0.6852, 0.4907, 0.8051], ["B", 0.7174, 0.4985, 0.8835], ["O", 0.2617, 0.9666, 0.9624], ["Ba", 0.002, 0.7488, 0.4406], ["Ba", 0.2796, 0.0173, 0.7172], ["Ba", 0.3779, 0.7245, 0.6496], ["B", 0.1825, 0.5663, 0.8502], ["Ba", 0.0016, 0.5103, 0.931], ["O", 0.595, 0.5631, 0.7492], ["O", 0.4752, 0.7867, 0.9619], ["B", 0.6376, 0.0271, 0.5121], ["O", 0.8462, 0.6253, 0.5525], ["Ba", 0.466, 0.3472, 0.7209], ["O", 0.6635, 0.185, 0.7159], ["B", 0.4775, 0.619, 0.5658], ["Ba", 0.7802, 0.486, 0.4422], ["Ba", 0.5593, 0.8123, 0.7447], ["Ba", 0.8069, 0.5729, 0.7015], ["Ba", 0.75, 0.0037, 0.4342], ["O", 0.1781, 0.5936, 0.8128], ["O", 0.9797, 0.2746, 0.9596], ["O", 0.242, 0.9576, 0.8815], ["O", 0.3255, 0.5024, 0.6767], ["Ba", 0.2537, 0.49, 0.4326], ["O", 0.598, 0.5167, 0.8914], ["O", 0.7839, 0.4749, 0.9626], ["O", 0.622, 0.8692, 0.6412], ["O", 0.7671, 0.3796, 0.8741], ["Ba", 0.6749, 0.7351, 0.9209], ["O", 0.0161, 0.5274, 0.41], ["B", 0.7101, 0.7971, 0.658], ["O", 0.7189, 0.2362, 0.4096], ["O", 0.4451, 0.5103, 0.5453], ["Ba", 0.0222, 0.8475, 0.6563], ["O", 0.9531, 0.287, 0.8056], ["O", 0.124, 0.1263, 0.9918], ["O", 0.6657, 0.911, 0.4992], ["O", 0.474, 0.7343, 0.5512], ["O", 0.978, 0.1836, 0.8634], ["O", 0.776, 0.2045, 0.8372], ["O", 0.2969, 0.1688, 0.8872], ["O", 0.9402, 0.899, 0.5931], ["Ba", 0.9013, 0.1919, 0.7302], ["Ba", 0.0857, 0.0883, 0.919], ["Ba", 0.1026, 0.5033, 0.6513], ["O", 0.2765, 0.2544, 0.4102], ["Ba", 0.0636, 0.7453, 0.5567], ["O", 0.1779, 0.9589, 0.5458], ["O", 0.6069, 0.045, 0.5485], ["O", 0.9618, 0.3288, 0.6146], ["O", 0.8724, 0.3778, 0.3785], ["O", 0.3776, 0.1707, 0.665], ["Ba", 0.9104, 0.526, 0.8229], ["B", 0.208, 0.9354, 0.5103], ["B", 0.9093, 0.2254, 0.8355], ["O", 0.1235, 0.1218, 0.3759], ["Ba", 0.4011, 0.3773, 0.6176], ["O", 0.1153, 0.6376, 0.8736], ["O", 0.2312, 0.5208, 0.9575], ["O", 0.756, 0.4676, 0.5149], ["O", 0.8709, 0.8723, 0.9862], ["O", 0.5243, 0.2276, 0.9612], ["Ba", 0.4991, 0.2437, 0.4383], ["O", 0.0226, 0.6519, 0.7041], ["O", 0.0337, 0.7202, 0.961], ["Ba", 0.2297, 0.5975, 0.7386], ["O", 0.9014, 0.1602, 0.6537], ["Ba", 0.5673, 0.0614, 0.8204], ["Ba", 0.4709, 0.0134, 0.9331], ["Ba", 0.2018, 0.2804, 0.8184], ["O", 0.7204, 0.0243, 0.7577], ["O", 0.3282, 0.9587, 0.4983], ["O", 0.613, 0.3047, 0.6088]]}, "definitions": "The barrier for holes is the channel's valence edge less the insulator's, and that for electrons is the insulator's conduction edge less the channel's. By our own rule, the glass's valence edge passes over one filled level for every 20 anions, which in oxides usually puts it 0.2 to 0.7 eV under the highest, and with nitrogen can put it further. Its conduction edge passes over up to as many empty levels that are spread over fewer than ten atoms.", "run_times": ["r²SCAN and HSE06 on the channel's crystal in our DFT code (8 atoms): 26 s on 16 vCPUs (Intel Xeon).", "melt, quench and vibrations of the glass with PET-MAD, 6 runs (101 atoms): 914 to 1,956 s each on 4 vCPUs (AMD EPYC, Intel Xeon).", "r²SCAN relaxation of the glass in our DFT code, 6 runs (101 atoms): 551 to 1,514 s each on 16 vCPUs (Intel Xeon).", "levels of the glass in our DFT code, once with HSE06 and twice with dielectric-dependent PBE0, 6 runs (101 atoms): 337 to 526 s each on 16 vCPUs (Intel Xeon).", "melt and quench of the insulator on the channel with PET-MAD, 10 runs (218 atoms): 871 to 1,357 s each on 16 vCPUs (AMD EPYC).", "r²SCAN relaxation of the stack in our DFT code, 10 runs (218 atoms): 170 to 433 s each on 16 vCPUs (AMD EPYC, Intel Xeon)."]}